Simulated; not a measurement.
{"formula": "Tb", "space_group": "P6_3/mmc", "property": "relaxed structure and ground state", "method": {"name": "r²SCAN", "program": "VASP 6.6.1", "in_general": "The crystal is relaxed with density functional theory in VASP, a plane-wave PAW code, using r²SCAN, a meta-GGA functional, with spin. DFT starts from a learned potential's guess (PET-MAD or PET-OMat) where that lies near the starting structure, and from the starting structure too where the guess goes far. A few collinear magnetic orders are tried wherever a moment survives, and the relaxation keeps the starting symmetry unless such an order lowers it. All this is at 0 K, for perfectly ordered crystals, without zero-point energy, spin–orbit coupling, a Hubbard U or long-range dispersion forces. VASP gives the energies, forces and stresses, and our own optimiser moves the atoms and the cell, with the stress corrected for the finite cutoff.", "caveats": ["Holding 4f in the core leaves false steps in formation energy. Beyond La's own error against measurement, our sesquioxides in plain r²SCAN are bound too weakly by 0.4 eV for each Pr, 0.2 for Nd and 0.1 for Sm, Gd or Lu, and too strongly by 0.1 for Tb to Er and 0.25 for Tm.", "The steps are smaller in halides and alloys. The energy above competing phases mostly cancels these steps. A frozen 4f shell overstates the lanthanides' contraction. In our r²SCAN tests against measured cells, insulators' volumes were typically 2% too large with Pr or Nd and 1 to 2% too small with Dy to Tm, against 0.5% too large with Y, La or Lu.", "Our PAW files hold the 4f electrons of Tb in the core, as those of a trivalent ion, so its 4f moments and levels are left out unless a method treats that shell by name."]}, "notes": ["Tb is calculated as trivalent, with its 4f electrons held in the core, so their moment and levels are left out.", "Holding 4f in the core leaves false steps in formation energy. Beyond La's own error against measurement, our sesquioxides in plain r²SCAN are bound too weakly by 0.4 eV for each Pr, 0.2 for Nd and 0.1 for Sm, Gd or Lu, and too strongly by 0.1 for Tb to Er and 0.25 for Tm. The steps are smaller in halides and alloys. The energy above competing phases mostly cancels these steps. A frozen 4f shell overstates the lanthanides' contraction. In our r²SCAN tests against measured cells, insulators' volumes were typically 2% too large with Pr or Nd and 1 to 2% too small with Dy to Tm, against 0.5% too large with Y, La or Lu."], "values": {"volume_Å3_per_atom": 32.81, "density_g_per_cm3": 8.04, "formation_energy_eV_per_atom": -0.001, "band_gap_eV": 0.0, "magnetic_order_without_4f_moments": "antiferromagnetic", "net_spin_moment_without_4f_moments_μB_per_formula_unit": 0.0, "largest_atomic_spin_moment_without_4f_moments_μB": 0.23}, "structure": {"cell": {"a": 3.637, "c": 5.729}, "sites": [["Tb", "2c", "1/3", "2/3", 0.25]], "relaxed_in": "r²SCAN", "starting_structure": "a measured one from the Crystallography Open Database", "before_relaxation": {"space_group": "P6_3/mmc", "cell": {"a": 3.601, "c": 5.694}, "sites": [["Tb", "2c", "1/3", "2/3", 0.25]]}}, "measured": ["Measured at an unlisted temperature: a = 3.601 Å and c = 5.694 Å (Spedding et al., Acta Crystallographica, 1956; COD 9010992). The relaxed volume is 2.6% larger."], "notes_on_the_results": {"notes": ["Relaxed Tb: space group P6_3/mmc, 2 atoms in the primitive cell, 32.81 Å³ per atom, 8.04 g/cm³", "Neighbours: Tb has 12 Tb (6 at 3.55 and 6 at 3.64 Å) [anticuboctahedron].", "Formation energy: −0.001 eV per atom, from hcp Tb (space group P6_3/mmc, with weak ferromagnetic 5d moments in r²SCAN; another order or stacking of that metal may lie slightly lower).", "Magnetism: undecided, since the lowest states are too close to rank with confidence. One has a net moment of 0.6 μB per formula unit, and the results here are for another, which is antiferromagnetic, with no net moment. Spins are opposed in half of the Tb–Tb pairs at 3.55 Å and in none at 3.64 Å. The spins form (001) layers 2.9 Å apart, two up and two down. The moments within atomic spheres, whose radii are about 0.4 of each atom's shortest bond and so grow with it, are Tb ±0.23 μB. Tb's 4f moment is left out, since its 4f electrons are held in the core.", "This is the lowest state found from seven collinear starts. On the structure relaxed from parallel spins, rougher runs with fewer k-points give the states these energies in meV per Tb, by the share of Tb–Tb pairs that are opposed: this order (half at 3.58 Å), −0.8; parallel (0.4 μB on Tb), 0; no moments, +25. With each relaxed and with the full k-points, this state lies 0.7 meV per Tb below parallel spins.", "Band gap (r²SCAN): none, so it is a metal. The density of states at the Fermi level, averaged over about 0.1 eV, is 1.19 per eV per atom."]}, "run_times": {"this_calculation": ["VASP, r²SCAN single point, 11 runs (light settings): from 12 s (2 atoms, 100 k-points, spin-polarised) to 2.4 min (4 atoms, 378 k-points, spin-polarised) on 4 vCPUs, summing to 9.6 min.", "VASP, r²SCAN single point (4 atoms, 576 k-points, spin-polarised, light settings): 16 min on 16 vCPUs (AMD EPYC).", "The learned potential PET-OMat, finite-difference Hessian to precondition DFT's relaxation, 5 runs: from 8 s (4 atoms) to 14 s (2 atoms) on 4 vCPUs (Intel Xeon), summing to 54 s.", "VASP, r²SCAN relaxation (2 atoms, 847 k-points, spin-polarised, 4 steps): 2.3 min on 4 vCPUs (AMD EPYC).", "VASP, r²SCAN relaxation, 5 runs (spin-polarised): from 2.1 min (4 atoms, 192 k-points, 3 steps) to 7.6 min (4 atoms, 1,125 k-points, 4 steps) on 16 vCPUs, summing to 20 min.", "VASP, r²SCAN single point with band energies (4 atoms, 1,125 k-points, bands at 111 k-points, spin-polarised): 3.7 min on 16 vCPUs (AMD EPYC).", "Together these used 11 vCPU-hours."]}}